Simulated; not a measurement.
{"material": "HfO2 with Gd on 3.12% of the cation sites, Sc on 3.12% of the cation sites and compensating vacancies on 1.56% of the O sites, stress-free", "series": ["HfO2 with 1 X on cation sites, 1 Sc on cation sites and 1 anion vacancy, in a cell of 32 formula units, stress-free: the element X changes", "Fluorite oxides with 1 Gd on cation sites, 1 Sc on cation sites and 1 anion vacancy, in a cell of 32 formula units, stress-free: the host changes", "HfO2 with n Gd on cation sites, n Sc on cation sites and n anion vacancies, in a cell of 32 formula units, stress-free: the number n changes"], "method": "Plane-wave PAW DFT in our DFT code, with static nuclei, in a neutral periodic cell of 32 formula units, Hf30GdScO63. Structures were searched with the learned potential PET-MAD, which also proposed the steps, and relaxed on r²SCAN+rVV10's forces at the k-point (¼, ¼, ¼). Values in r²SCAN, PBEsol and LDA are each relaxed again in that functional, on its own lattice, and HSE06's are single points on the r²SCAN+rVV10 structures. Energies, gaps and charges are taken on four k-points that include Γ, after a search for lower electronic states, which also tries spin in the main method, and in the others if the gap is narrow. A gap is between the last filled and the first empty level there, a defect's included. The smooth cutoff is centred at 570 eV, or 510 eV in HSE06. The cell's edges are free and its angles held, but for the monoclinic phase's own. The polar phase's long axis is a, its polar and spacer layers alternate along b, and its polar axis is c. Space groups are those of the pure oxides. Each phase was tested for a plateau by relaxing its atoms further, towards 0.001 eV/Å, and then its cell if they moved, and any fall of over 0.5 meV per formula unit was kept. The cations are in one fixed quasi-random arrangement. The 4f shell of Gd is held in the core. Coordinations are Hoppe's effective ones, with their weighted bond lengths. PET-MAD tried each compensating vacancy or guest anion on each site in turn, separately in each stress-free phase. The search for the tetragonal phase leans against forms in which Hf and Zr lose their eighth bond, and of two searches for a sevenfold phase, one that keeps it whole is preferred to one that half collapses. Two cells' levels are lined up by the mean electrostatic potential at their O atoms. There is no vibrational, surface or interface energy.", "known_errors": ["The checks against measurements give mean differences, for r²SCAN+rVV10 unless another method is named. Our marks were set beforehand. A value's is in brackets, and changes between compositions or stresses have to be within 50% of their size, with 80% going the right way.", "The polar phase's lattice constants, against measured ones of HfO2 with Ce, Y or Zr and of ZrO2: 0.6% off on 16 values (mark 1%). This met our marks.", "The HSE06 gap, against a film of Hf0.5Zr0.5O2: 6% too high on 1 value (mark 10%). This met our marks.", "The tetragonal phase's energy over the monoclinic's at 0 K, against the heats of that change in hot HfO2 and ZrO2: 28% too high on 2 values (mark 30%); the change is 98% off. This missed our marks.", "Whether the dopants with which one lab found a high remanent polarisation (Y, La, Sr, Ba, Nd, Sm and Er) favour polar over monoclinic HfO2, at 6.25%, more than those with a low one (Al, Ga, In, Mg, Co and Ni): 42 of 42 pairs go the right way. This met our marks. The order within either group wasn't tested.", "Which way HfO2's phases move with more Y, Sr, Ba, Mg or Ce, against experiment: 5 of 6 go the right way. This met our marks. The wrong one is Mg's.", "Other dopants weren't checked, nor the effects of vacancies or strain.", "VASP's r²SCAN+rVV10 differs by 6% on 23 energies (of 36 meV per formula unit on average).", "In undoped crystals, on 33 energies (of 47 meV per formula unit on average), the differences from the RPA are 6% for r²SCAN+rVV10, 33% for r²SCAN, 13% for PBEsol, 35% for LDA and 50% for HSE06.", "A doped cell's stress-free phases are searched twice, the second time harder. So a lower form may remain.", "Another quasi-random arrangement of the dopants changed 84 energies between phases by 24% on average, and 28 meV per formula unit at most."], "doubts": ["Some of these results are doubtful; see the notes after them."], "energy_over_the_polar_phase_meV_per_formula_unit": {"monoclinic (P2₁/c)": {"r²SCAN+rVV10": -38.8, "r²SCAN": -54.8, "PBEsol": -54.1, "LDA": -43.3, "HSE06": -62.8, "methods_agree_on_the_sign": "yes"}, "antipolar orthorhombic (Pbca)": {"r²SCAN+rVV10": -17.7, "r²SCAN": -14.1, "PBEsol": -11.7, "LDA": -12.0, "HSE06": -10.1, "methods_agree_on_the_sign": "yes"}, "tetragonal (P4₂/nmc)": {"r²SCAN+rVV10": 37.3, "r²SCAN": 37.4, "PBEsol": 33.6, "LDA": 28.0, "HSE06": 33.6, "methods_agree_on_the_sign": "yes"}, "non-polar orthorhombic (Pbcn)": {"r²SCAN+rVV10": 81.3, "r²SCAN": 42.3, "PBEsol": 79.6, "HSE06": 23.8, "methods_agree_on_the_sign": "yes among these, but there is no value in LDA"}}, "lowest_of_these": {"r²SCAN+rVV10": "monoclinic", "r²SCAN": "monoclinic", "PBEsol": "monoclinic", "LDA": "monoclinic", "HSE06": "monoclinic"}, "r²SCAN+rVV10_over_the_polar_phase_in_two_other_quasi_random_arrangements_searched_once_meV_per_formula_unit": [{"monoclinic": -33.7, "antipolar": -18.5, "tetragonal": 43.0, "Pbcn": 70.4}, {"monoclinic": -39.0, "antipolar": -18.5, "tetragonal": 36.0, "Pbcn": 77.3}], "changes": {"from": "HfO2, stress-free", "the monoclinic (P2₁/c) phase's energy over the polar phase's, in meV per formula unit": {"r²SCAN+rVV10": 5.4, "r²SCAN": 6.9, "PBEsol": 6.7, "LDA": 6.3, "HSE06": 6.5, "methods_agree_on_the_sign": "yes"}, "the antipolar orthorhombic (Pbca) phase's energy over the polar phase's, in meV per formula unit": {"r²SCAN+rVV10": 2.1, "r²SCAN": 1.9, "PBEsol": 5.0, "LDA": 6.6, "HSE06": 3.3, "methods_agree_on_the_sign": "too close to tell"}, "the tetragonal (P4₂/nmc) phase's energy over the polar phase's, in meV per formula unit": {"r²SCAN+rVV10": -44.0, "r²SCAN": -45.3, "PBEsol": -41.7, "LDA": -40.3, "HSE06": -43.6, "methods_agree_on_the_sign": "yes"}, "the non-polar orthorhombic (Pbcn) phase's energy over the polar phase's, in meV per formula unit": {"r²SCAN+rVV10": 15.4, "r²SCAN": 21.9, "PBEsol": 17.0, "HSE06": 27.9, "methods_agree_on_the_sign": "yes among these, but there is no value in LDA"}, "the polar phase's gap, in eV": {"r²SCAN+rVV10": -1.08, "r²SCAN": -0.99, "PBEsol": -0.85, "LDA": -0.89, "HSE06": -1.07, "methods_agree_on_the_sign": "yes"}, "the polar phase's last filled and first empty levels, in eV": {"HSE06": [0.03, -1.04]}}, "phases": {"polar orthorhombic (Pca2₁)": {"search": "PET-MAD relaxed 91 starts, of which 91 kept this phase, and r²SCAN+rVV10 refined 18.", "r²SCAN+rVV10": {"a_b_c_A": [5.237, 5.031, 5.068], "volume_per_cation_site_A3": 33.38, "by_element": {"Gd": {"coordination": 6.7, "bond_A": 2.287, "bader_charge_e": 2.21}, "Hf": {"coordination": 6.7, "bond_A": 2.129, "bader_charge_e": 2.73}, "Sc": {"coordination": 5.8, "bond_A": 2.116, "bader_charge_e": 2.1}, "O": {"coordination": 3.4, "bond_A": 2.13, "bader_charge_e": -1.37}}, "mean_anion_shifts_from_fluorite_A": {"tetragonal_along_a": 0.341, "polar_along_c": 0.273, "antipolar_along_c": 0.273}, "rms_shift_from_the_pure_phase_A": 0.09}, "r²SCAN": {"a_b_c_A": [5.253, 5.043, 5.084]}, "PBEsol": {"a_b_c_A": [5.233, 5.03, 5.066]}, "LDA": {"a_b_c_A": [5.186, 4.99, 5.021]}, "gap_eV": {"r²SCAN+rVV10": 3.9, "r²SCAN": 3.99, "PBEsol": 3.53, "LDA": 3.48, "HSE06": 5.07}, "lowest_sites_found": [{"what": "anion vacancy", "bonded_sites": ["Hf", "Hf", "Sc"], "nearest_dopant_A": 2.0}]}, "monoclinic (P2₁/c)": {"search": "PET-MAD relaxed 91 starts, of which 91 kept this phase, and r²SCAN+rVV10 refined 17.", "r²SCAN+rVV10": {"a_b_c_A": [5.263, 5.108, 5.194], "angles_deg": [90.0, 90.0, 99.2], "volume_per_cation_site_A3": 34.45, "by_element": {"Gd": {"coordination": 6.7, "bond_A": 2.275, "bader_charge_e": 2.2}, "Hf": {"coordination": 6.7, "bond_A": 2.125, "bader_charge_e": 2.72}, "Sc": {"coordination": 5.9, "bond_A": 2.11, "bader_charge_e": 2.09}, "O": {"coordination": 3.4, "bond_A": 2.128, "bader_charge_e": -1.36}}}, "r²SCAN": {"a_b_c_A": [5.296, 5.131, 5.194], "angles_deg": [90.0, 90.0, 99.4]}, "PBEsol": {"a_b_c_A": [5.273, 5.114, 5.187], "angles_deg": [90.0, 90.0, 99.5]}, "LDA": {"a_b_c_A": [5.221, 5.067, 5.148], "angles_deg": [90.0, 90.0, 99.5]}, "gap_eV": {"r²SCAN+rVV10": 4.08, "r²SCAN": 4.13, "PBEsol": 3.67, "LDA": 3.61, "HSE06": 5.26}, "last_filled_and_first_empty_levels'_shifts_from_the_polar_phase_eV": {"HSE06": [0.0, 0.18]}, "lowest_sites_found": [{"what": "anion vacancy", "bonded_sites": ["Hf", "Hf", "Sc"], "nearest_dopant_A": 2.1}]}, "antipolar orthorhombic (Pbca)": {"search": "PET-MAD relaxed 91 starts, of which 91 kept this phase, and r²SCAN+rVV10 refined 18.", "r²SCAN+rVV10": {"a_b_c_A": [5.229, 5.011, 5.06], "volume_per_cation_site_A3": 33.15, "by_element": {"Gd": {"coordination": 6.9, "bond_A": 2.333, "bader_charge_e": 2.21}, "Hf": {"coordination": 6.7, "bond_A": 2.126, "bader_charge_e": 2.73}, "Sc": {"coordination": 6.8, "bond_A": 2.17, "bader_charge_e": 2.14}, "O": {"coordination": 3.4, "bond_A": 2.13, "bader_charge_e": -1.37}}}, "r²SCAN": {"a_b_c_A": [5.239, 5.026, 5.076]}, "PBEsol": {"a_b_c_A": [5.226, 5.011, 5.059]}, "LDA": {"a_b_c_A": [5.184, 4.968, 5.014]}, "gap_eV": {"r²SCAN+rVV10": 4.4, "r²SCAN": 4.45, "PBEsol": 3.88, "LDA": 3.86, "HSE06": 5.5}, "last_filled_and_first_empty_levels'_shifts_from_the_polar_phase_eV": {"HSE06": [-0.12, 0.31]}, "lowest_sites_found": [{"what": "anion vacancy", "bonded_sites": ["Hf", "Hf", "Hf", "Hf"], "nearest_dopant_A": 4.1}]}, "tetragonal (P4₂/nmc)": {"search": "PET-MAD relaxed 91 starts, of which 91 kept this phase, and r²SCAN+rVV10 refined 18.", "r²SCAN+rVV10": {"a_b_c_A": [5.17, 5.086, 5.06], "volume_per_cation_site_A3": 33.26, "by_element": {"Gd": {"coordination": 7.6, "bond_A": 2.347, "bader_charge_e": 2.22}, "Hf": {"coordination": 6.6, "bond_A": 2.134, "bader_charge_e": 2.73}, "Sc": {"coordination": 5.6, "bond_A": 2.116, "bader_charge_e": 2.11}, "O": {"coordination": 3.4, "bond_A": 2.138, "bader_charge_e": -1.37}}, "rms_shift_from_the_pure_phase_A": 0.25, "share_of_Hf_and_Zr_with_eight_bonds_of_those_that_vacancies_allow": 0.65}, "r²SCAN": {"a_b_c_A": [5.213, 5.105, 5.076]}, "PBEsol": {"a_b_c_A": [5.164, 5.088, 5.058]}, "LDA": {"a_b_c_A": [5.103, 5.042, 5.015]}, "gap_eV": {"r²SCAN+rVV10": 4.72, "r²SCAN": 4.77, "PBEsol": 4.23, "LDA": 4.24, "HSE06": 5.91}, "last_filled_and_first_empty_levels'_shifts_from_the_polar_phase_eV": {"HSE06": [0.0, 0.83]}, "lowest_sites_found": [{"what": "anion vacancy", "bonded_sites": ["Hf", "Hf", "Hf", "Sc"], "nearest_dopant_A": 2.1}]}, "non-polar orthorhombic (Pbcn)": {"search": "PET-MAD relaxed 91 starts, of which 91 kept this phase, and r²SCAN+rVV10 refined 18.", "r²SCAN+rVV10": {"a_b_c_A": [5.631, 4.951, 5.187], "volume_per_cation_site_A3": 36.16, "by_element": {"Gd": {"coordination": 5.2, "bond_A": 2.266, "bader_charge_e": 2.2}, "Hf": {"coordination": 5.8, "bond_A": 2.078, "bader_charge_e": 2.73}, "Sc": {"coordination": 5.8, "bond_A": 2.12, "bader_charge_e": 2.14}, "O": {"coordination": 2.9, "bond_A": 2.083, "bader_charge_e": -1.37}}}, "r²SCAN": {"a_b_c_A": [5.701, 4.934, 5.223]}, "PBEsol": {"a_b_c_A": [5.644, 4.948, 5.188]}, "gap_eV": {"r²SCAN+rVV10": 3.96, "r²SCAN": 3.94, "PBEsol": 3.61, "HSE06": 5.08}, "last_filled_and_first_empty_levels'_shifts_from_the_polar_phase_eV": {"HSE06": [-0.31, -0.3]}, "lowest_sites_found": [{"what": "anion vacancy", "bonded_sites": ["Gd", "Hf", "Hf"], "nearest_dopant_A": 2.0}]}}, "r²SCAN+rVV10_structure_of_the_polar_phase": {"cell_A": [[10.474, 0.0, 0.0], [0.0, 10.062, 0.0], [0.0, 0.0, 10.137]], "fractional_positions": {"Gd": "0.0109 0.0030 0.0023", "Hf": "0.0170 0.0091 0.4980; 0.9862 0.2470 0.2501; 0.9828 0.2412 0.7497; 0.0182 0.5089 0.0016; 0.0176 0.5088 0.5008; 0.9817 0.7431 0.2501; 0.9827 0.7378 0.7481; 0.2350 0.0127 0.2537; 0.2328 0.0050 0.7448; 0.2603 0.2320 0.9825; 0.2649 0.2431 0.5004; 0.2338 0.5079 0.7495; 0.2665 0.7402 0.9984; 0.2673 0.7435 0.5020; 0.5170 0.0073 0.0034; 0.5174 0.0051 0.5027; 0.5015 0.2352 0.2595; 0.4854 0.2398 0.7507; 0.5128 0.5087 0.9980; 0.5135 0.5106 0.4969; 0.4814 0.7413 0.2482; 0.4847 0.7403 0.7503; 0.7397 0.0078 0.2507; 0.7336 0.0078 0.7514; 0.7666 0.2439 0.0011; 0.7692 0.2416 0.5021; 0.7315 0.5118 0.2494; 0.7320 0.5073 0.7478; 0.7664 0.7360 0.9951; 0.7661 0.7414 0.5007", "Sc": "0.2234 0.5306 0.2598", "O": "0.1436 0.1548 0.1284; 0.1187 0.1492 0.3750; 0.1319 0.1443 0.6218; 0.1233 0.1485 0.8657; 0.0794 0.4106 0.1792; 0.1822 0.4122 0.4334; 0.0657 0.4105 0.6812; 0.1863 0.4101 0.9323; 0.1264 0.6570 0.1240; 0.1151 0.6512 0.3777; 0.1347 0.6436 0.6249; 0.1171 0.6401 0.8735; 0.0695 0.9151 0.2044; 0.1899 0.9170 0.4383; 0.0654 0.9082 0.6791; 0.1916 0.9036 0.9204; 0.3853 0.1369 0.1261; 0.3722 0.1073 0.3753; 0.3847 0.1065 0.6241; 0.3684 0.0978 0.8734; 0.4256 0.3464 0.4153; 0.3160 0.3376 0.6808; 0.4282 0.3401 0.9305; 0.3787 0.6021 0.1255; 0.3667 0.6121 0.3764; 0.3832 0.6036 0.6252; 0.3674 0.6052 0.8735; 0.3205 0.8488 0.1742; 0.4348 0.8413 0.4289; 0.3202 0.8384 0.6792; 0.4395 0.8362 0.9328; 0.6382 0.1435 0.1284; 0.6226 0.1417 0.3801; 0.6349 0.1444 0.6276; 0.6129 0.1437 0.8788; 0.5557 0.4079 0.1771; 0.6781 0.4056 0.4249; 0.5647 0.4072 0.6750; 0.6793 0.4084 0.9277; 0.6296 0.6446 0.1244; 0.6151 0.6450 0.3742; 0.6317 0.6432 0.6234; 0.6178 0.6432 0.8732; 0.5661 0.9145 0.1848; 0.6853 0.9094 0.4307; 0.5662 0.9094 0.6807; 0.6836 0.9111 0.9327; 0.8795 0.1169 0.1335; 0.8694 0.1062 0.3779; 0.8843 0.1041 0.6253; 0.8587 0.1137 0.8709; 0.8175 0.3482 0.1799; 0.9324 0.3422 0.4298; 0.8170 0.3405 0.6786; 0.9368 0.3378 0.9335; 0.8803 0.6052 0.1236; 0.8648 0.6055 0.3730; 0.8819 0.6040 0.6230; 0.8661 0.5942 0.8725; 0.8204 0.8441 0.1720; 0.9327 0.8390 0.4325; 0.8143 0.8382 0.6802; 0.9282 0.8234 0.9219"}}, "notes_on_the_results": {"doubts": ["The cell that is listed as tetragonal is so only on average. It has distorted with the cell's own period, and only 65% of the Hf and Zr that could have eight bonds keep them. An undistorted tetragonal phase would lie higher.", "In LDA, the Pbcn phase relaxed to a structure nearer to the polar phase. It ended 0.09 Å rms from the pure polar phase, with 0 atoms over 0.7 Å from its sites, and 5% of the way to the antipolar phase."]}, "run_times": ["one phase's search with PET-MAD, and its r²SCAN+rVV10 relaxations in our DFT code, 20 runs (95 atoms): 648 to 3,205 s each on 8 vCPUs (AMD EPYC, Intel Xeon).", "tighter r²SCAN+rVV10 relaxations of the phases in our DFT code, 15 runs (95 atoms): 69 to 268 s each on 8 vCPUs (AMD EPYC, Intel Xeon).", "r²SCAN+rVV10 single points in our DFT code, with a search for lower electronic states and Bader charges (95 atoms): 1,569 s on 16 vCPUs (Intel Xeon).", "the phases, bands and saddle relaxed again in r²SCAN, in our DFT code, with steps from PET-MAD (95 atoms): 2,171 s on 8 vCPUs (AMD EPYC).", "tighter r²SCAN relaxations of the phases in our DFT code (95 atoms): 1,100 s on 8 vCPUs (Intel Xeon).", "r²SCAN single points in our DFT code, with a search for lower electronic states (95 atoms): 1,447 s on 16 vCPUs (Intel Xeon).", "the phases, bands and saddle relaxed again in PBEsol, in our DFT code, with steps from PET-MAD (95 atoms): 3,092 s on 8 vCPUs (Intel Xeon).", "tighter PBEsol relaxations of the phases in our DFT code (95 atoms): 229 s on 8 vCPUs (Intel Xeon).", "PBEsol single points in our DFT code, with a search for lower electronic states (95 atoms): 929 s on 16 vCPUs (Intel Xeon).", "the phases, bands and saddle relaxed again in LDA, in our DFT code, with steps from PET-MAD (95 atoms): 2,308 s on 8 vCPUs (Intel Xeon).", "tighter LDA relaxations of the phases in our DFT code (95 atoms): 623 s on 8 vCPUs (Intel Xeon).", "LDA single points in our DFT code, with a search for lower electronic states (95 atoms): 319 s on 16 vCPUs (Intel Xeon).", "HSE06 single points in our DFT code, with a search for lower electronic states (95 atoms): 4,832 s on 16 vCPUs (Intel Xeon).", "r²SCAN+rVV10 single points in our DFT code, with a search for lower electronic states, 3 runs (95 atoms): 249 to 310 s each on 16 vCPUs (AMD EPYC 9755, Intel Xeon 6975P-C).", "HSE06 single points in our DFT code, with a search for lower electronic states (95 atoms): 89 s on one H100."]}